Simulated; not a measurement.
{"formula": "FeWO4", "space_group": "P2/c", "property": "relaxed structure and ground state", "method": {"name": "r²SCAN+D3", "program": "dft", "in_general": "The crystal is relaxed with density functional theory in a plane-wave PAW code, using r²SCAN+D3, with spin. That is r²SCAN, a meta-GGA functional, with the D3(BJ) correction for dispersion forces. DFT starts from a learned potential's guess (PET-MAD or PET-OMat) where that lies near the starting structure, and from the starting structure too where the guess goes far. A few collinear magnetic orders are tried wherever a moment survives, and the relaxation keeps the starting symmetry unless such an order lowers it. All this is at 0 K, for perfectly ordered crystals, without zero-point energy, spin–orbit coupling or a Hubbard U. D3 adds an attraction between pairs of atoms, whose strength goes by their elements and their numbers of neighbours. It is used with Becke–Johnson damping and without its three-body term. D4 has one, but its pair terms differ too, since they depend on charges and have other fitted numbers. In the binding between layers, chains or molecules, that difference outweighed the triples in about half of 38 crystals that we compared. For some elements the pairs' strength can change abruptly with the number of neighbours, which put steps of up to 75 meV per atom in the energies of their measured crystals as we scaled the cells. Such steps turned up with Cr, Mn, Fe, Co, Ni, Ge, Mo, Tc, Ru, Pd, In, Sn, W, Re, Tl and Pb, though seldom with some of them."}, "notes": ["The dispersion term of r²SCAN+D3 can change abruptly with an atom's number of neighbours. As we scaled measured crystals' cells, this put steps of up to 43 meV per atom in the energies of some with Fe, and of up to 8 meV per atom in the energies of some with W. We didn't check this crystal or its elements' references for such a step. One could make its cell and energy wrong."], "caution": "Some of these results are doubtful; see the notes after them.", "values": {"volume_Å3_per_atom": 10.99, "density_g_per_cm3": 7.65, "formation_energy_eV_per_atom": -2.066, "band_gap_eV": 0.51, "least_direct_gap_eV": 0.58, "magnetic_order": "antiferromagnetic", "net_spin_moment_μB_per_formula_unit": 0.0, "largest_atomic_spin_moment_μB": 3.37}, "structure": {"cell": {"a": 4.684, "b": 5.695, "c": 4.943, "beta": 89.45}, "sites": [["Fe", "2e", 0, 0.167, 0.25], ["W", "2f", 0.5, 0.6799, 0.25], ["O", "4g", 0.2446, 0.124, 0.602], ["O", "4g", 0.2825, 0.3929, 0.0694]], "relaxed_in": "r²SCAN+D3", "starting_structure": "a measured one from the Crystallography Open Database", "before_relaxation": {"space_group": "P2/c", "cell": {"a": 4.73, "b": 5.703, "c": 4.952, "beta": 90}, "sites": [["Fe", "2e", 0, 0.1744, 0.25], ["W", "2f", 0.5, 0.6799, 0.25], ["O", "4g", 0.2462, 0.1256, 0.6096], ["O", "4g", 0.2841, 0.395, 0.066]]}}, "measured": ["Measured at an unlisted temperature: a = 4.730 Å, b = 5.703 Å, c = 4.952 Å and β = 90.00° (Zeitschrift für Kristallographie 124, 192, 1967; COD 9008124). The relaxed volume is 1.3% smaller. In the measured cell, the relaxed fractional coordinates put every atom within 0.05 Å of its measured place."], "notes_on_the_results": {"notes": ["Relaxed FeWO₄: space group P2/c, 12 atoms in the primitive cell, 10.99 Å³ per atom, 7.65 g/cm³", "Neighbours: Fe has 6 O (2 at 2.04, 2 at 2.11 and 2 at 2.14 Å) [FeO₆ octahedron, angles 78 to 102°]. W has 6 O (2 at 1.80, 2 at 1.92 and 2 at 2.13 Å) [WO₆ octahedron, uneven bonds, angles 75 to 103°]. O1 has 1 W at 1.80 Å and 2 Fe at 2.11 and 2.14 Å. O2 has 2 W at 1.92 and 2.13 Å and 1 Fe at 2.04 Å. The shortest Fe–Fe distance is 3.12 Å, W–W 3.21 Å and Fe–W 3.50 Å.", "Formation energy: −2.066 eV per atom, from ferromagnetic bcc Fe (space group Im-3m), bcc W (space group Im-3m) and O₂ molecules.", "D3's coefficients for Fe aren't steady in this crystal. As its lengths go from 85% to 102%, their change moves D3's energy by 25 meV per atom, by the program s-dftd3. In our tests of HSE06+D3, crystals in which it moved by over 8 meV per atom typically came out 2% larger in volume than in r²SCAN+rVV10, and others 3% smaller. So this cell and its energy may be false.", "Magnetism: antiferromagnetic, with no net moment. Spins are opposed in half of the Fe–Fe pairs at 3.12 Å. The spins form (101) layers 1.7 Å apart, two up and two down. The moments within atomic spheres, whose radii are about 0.4 of each atom's shortest bond and so grow with it, are Fe ±3.37; O1 ±0.03 and 0.00; O2 ±0.04 μB.", "This is the lowest state found from 15 collinear starts. On the structure to which parallel spins first relaxed, rougher runs with fewer k-points give the states these energies in meV per Fe, by the share of Fe–Fe pairs that are opposed: none at 3.10 Å, all at 4.56 Å, all at 4.69 Å and all at 5.69 Å, −94; half at 3.10 Å, half at 4.56 Å, half at 4.69 Å and all at 5.69 Å, −88; this order (half at 3.10 Å, half at 4.56 Å, all at 4.69 Å and none at 5.69 Å), −87; half at 3.10 Å, half at 4.56 Å, all at 4.69 Å and all at 5.69 Å, −85; all at 3.10 Å, all at 4.56 Å, none at 4.69 Å and none at 5.69 Å, −72; parallel, 0. With each relaxed and with the full k-points, this state lies 14.2 meV per Fe below parallel spins. The order that is lowest in the list was relaxed too, and ended clearly higher. The list leaves out further states, from −82 up. In the list, the state at 0 is a metal.", "Parallel spins gain 87 meV per Fe by a distortion that changes the crystal's symmetry, to which an opposed order led, and the comparison allows for that.", "This order strains the crystal by up to 1.5% and shifts atoms by up to 0.04 Å, which is averaged out in the structure above. Before that averaging, Fe has 6 O at 2.00 to 2.18 Å.", "The list is from before parallel spins gained 87 meV per Fe, so its differences hold much of that gain, and aren't couplings of the spins.", "Band gap (r²SCAN+D3): 0.51 eV, indirect. The least direct gap is 0.58 eV. That is in the zone of the magnetic cell, which is twice as large as the crystal's primitive cell and folds its bands."], "on_the_method": {"caveats": ["D3's coefficients for Fe aren't steady in this crystal. As its lengths go from 85% to 102%, their change moves D3's energy by 25 meV per atom, by the program s-dftd3. In our tests of HSE06+D3, crystals in which it moved by over 8 meV per atom typically came out 2% larger in volume than in r²SCAN+rVV10, and others 3% smaller. So this cell and its energy may be false.", "D3's coefficients change steeply with this crystal's size, which may have given it a false cell, energy, modulus or magnetic order."]}}, "run_times": {"this_calculation": ["r²SCAN+D3 single point, 8 runs (12 atoms): from 11 s (150 k-points, light settings) to 62 s (150 k-points, spin-polarised, light settings) on 4 vCPUs (Intel Xeon), summing to 5.7 min.", "r²SCAN+D3 single point, 18 runs (spin-polarised): from 8 s (24 atoms, 72 k-points, light settings) to 81 s (24 atoms, 75 k-points, light settings) on 16 vCPUs, summing to 8.3 min.", "r²SCAN+D3 relaxation, 8 runs (spin-polarised): from 28 s (24 atoms, 144 k-points, 2 steps) to 11 min (24 atoms, 160 k-points, 17 steps) on 16 vCPUs, summing to 43 min.", "r²SCAN+D3 single point with band energies, 2 runs (24 atoms, 192 k-points, spin-polarised): 64 s (bands at 46 k-points) and 70 s (bands at 221 k-points) on 16 vCPUs.", "s-dftd3, D3 dispersion energies at several volumes (12 atoms): 1 s on 4 vCPUs (Intel Xeon).", "Together these used 15 vCPU-hours."]}}